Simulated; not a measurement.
{"formula": "La4RuSn3", "space_group": "Pmm2", "property": "magnetic moments under pressure", "method": {"name": "r²SCAN, from cells of slightly less and more volume with the shape and atoms relaxed, at 0 K", "program": "dft", "known_error": "In our tests of r²SCAN on three strongly magnetic metals, the net moment's fall with pressure was within 12% of the measured one in two of them, but three times too small in YFe₂, and in 29 crystals whose d ln m/d ln V was 1 or more, another meta-GGA found no magnetic order in half, and typically differed by a factor of two in the rest."}, "notes": ["The values leave out spin–orbit coupling."], "caution": "The crystal's structure or ground state is in some doubt; see the notes after the results.", "structure": {"cell": {"a": 4.479, "b": 4.744, "c": 11.4}, "sites": [["La", "1a", 0, 0, 0], ["La", "1b", 0, 0.5, 0.4304], ["La", "1c", 0.5, 0, 0.6664], ["La", "1d", 0.5, 0.5, 0.1712], ["Ru", "1a", 0, 0, 0.202], ["Sn", "1b", 0, 0.5, 0.7223], ["Sn", "1c", 0.5, 0, 0.3667], ["Sn", "1d", 0.5, 0.5, 0.8914]], "relaxed_in": "r²SCAN", "starting_structure": "a calculated one from the Alexandria database"}, "values": {"log_moment_slope_with_log_volume": -0.08, "hydrostatic_bulk_modulus_GPa": 56.3}, "ground_state": {"method": "r²SCAN", "program": "dft", "energy_above_hull_meV_per_atom": 86, "magnetic_order": "ferromagnetic"}, "notes_on_the_results": {"notes": ["With 2% less and more volume (steps of 0.02 in ln V), and the shape and atoms relaxed, in the same magnetic order, the pressure changes by +1.18 and −1.07 GPa, which is a bulk modulus of 56.3 GPa. Each 1% of volume changes a by 0.35%, b by 0.38% and c by 0.27%.", "The integral of the spin density's size, which is 0.12 μB per atom, changes by +0.13% when squeezed and by −0.20% when stretched, so d ln m/d ln V is −0.08. The net moment changes by +0.001 and −0.002 μB per formula unit.", "The remaining notes are on the crystal's structure and ground state.", "DFT often gives a metal weak moments that the real one lacks, so this one's may not be real."]}, "run_times": {"this_property": ["r²SCAN relaxation in a fixed cell, 6 runs (8 atoms, 384 k-points, spin-polarised): from 75 s (3 steps) to 2.9 min (5 steps) on 16 vCPUs, summing to 13 min."]}}